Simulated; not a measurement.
{"formula": "FrNaCdS2", "space_group": "I-4m2", "property": "electric field gradients and quadrupole couplings", "method": {"name": "r²SCAN+rVV10", "program": "dft", "known_error": "In our tests on 74 crystals, 83 quadrupole couplings of various elements lay typically 10% from the measured ones, and within 25% four times in five, though small ones can be far off."}, "notes": ["The gradients are for atoms at rest. Vzz is the tensor's principal value of largest size. A coupling is the size of eQVzz/h, for the isotope's tabulated quadrupole moment Q (Stone, IAEA, INDC(NDS)-0833, 2021).", "We haven't compared a gradient at Fr with measurement, so the known error doesn't cover it.", "The values leave out spin–orbit coupling.", "The remaining notes are on the crystal's structure and ground state.", "Nearly all the compounds of Fr from which the hull is built are copies of like elements' compounds, so a missing competing phase is likelier than usual.", "The gap in r²SCAN+rVV10 is typically 20 to 30% too narrow, by our tests."], "caution": "Some of these results are doubtful; see the notes after them.", "values": {"sites": {"Fr": {"Vzz_1e21_V_per_m2": 2.07, "asymmetry": 0.0}, "Na": {"Vzz_1e21_V_per_m2": 0.127, "asymmetry": 0.0, "Vzz_axis": "along c", "isotope": "23Na", "quadrupole_coupling_size_MHz": 0.32, "highest_NQR_line_MHz": 0.16}, "Cd": {"Vzz_1e21_V_per_m2": 4.33, "asymmetry": 0.0}, "S": {"Vzz_1e21_V_per_m2": 8.65, "asymmetry": 0.96, "isotope": "33S", "quadrupole_coupling_size_MHz": 14.5, "highest_NQR_line_MHz": 8.29}}}, "structure": {"cell": {"a": 4.42, "c": 14.302}, "sites": [["Fr", "2a", 0, 0, 0], ["Na", "2c", 0, 0.5, 0.25], ["Cd", "2d", 0, 0.5, 0.75], ["S", "4e", 0, 0, 0.3506]], "relaxed_in": "r²SCAN+rVV10", "starting_structure": "a guess, made by putting other elements into another crystal's structure, with its cell estimated from like compounds, by learned potentials and a fit to DFT's volumes"}, "ground_state": {"method": "r²SCAN+rVV10", "program": "dft", "energy_above_hull_meV_per_atom": 0, "magnetic_order": "none"}, "notes_on_the_results": {"notes": ["Where the asymmetry is near 1, Vzz's sign and axis say little."]}, "run_times": {"this_property": ["r²SCAN+rVV10 single point with electric field gradients (5 atoms, 288 k-points): 20 s on 4 vCPUs (Intel Xeon)."]}}